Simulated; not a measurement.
{"material": "amorphous Ca₀.₆Hf₀.₄O₁.₄ on monolayer MoTe₂", "family": "amorphous insulators on monolayer channels", "design": {"channel": "MoTe2", "host": "Ca", "guest": "Hf", "share": 0.4, "nitrogen": 0}, "what": "one periodic stack of amorphous Ca₀.₆Hf₀.₄O₁.₄ and monolayer MoTe₂, with two interfaces", "formula": "Ca36Hf24Mo12H8O88Te24", "method": "A stack is periodic, with one perfect trigonal prismatic sheet of 12 formula units between the two faces of a film of the insulator. The film was melted and quenched alone by the learned potential PET-MAD, with every mass set to 25 u, and four hydrogens on each face, which extra anions balance (two H₂O in an oxide). Restraints kept it within 21 Å, the anions apart, and each hydrogen on an anion near its face. That potential, with D3's dispersion, laid the sheet on the film and set the stack's height. Then r²SCAN+rVV10 relaxed its atoms for up to about eight steps at Γ, and r²SCAN at one other k-point lined up the sheet and the film's middle by the potentials at their atoms. The insulator's edges are medians over 6 cells of the glass alone, which PET-MAD quenched and r²SCAN relaxed. They are from PBE0 with 1/ε∞ of exact exchange, in one snapshot of PET-MAD's zero-point and 300 K vibrations. The sheet is cut from the 2H crystal, as r²SCAN+rVV10 relaxes that. Its edges are the free sheet's in HSE06, each moved as spin–orbit coupling moves r²SCAN's. The code is our DFT code, but for the crystal, the spin–orbit shifts and the glass's ε∞, which are VASP's.", "check_against_measurements": {"summary": "This method failed its check, against 20 barriers for holes by photoemission on MoS₂ and WS₂ of one or more layers. A change of insulator was 1.31 eV off (root mean square), where 0.5 was allowed and predicting no change gives 1.28. The values were 1.0 eV off, and the worst, one each of TiO₂ and ZnO, 2.5 eV. Three changes of channel on silica were 0.95 eV off, against 0.57. Six conduction edges by internal photoemission were from 0.4 eV too low to 1.4 eV too high. These figures are from before hydrogen was tethered to the anions in the melt. The channel's gap, which the barrier for electrons subtracts, is unchecked, as are the density, the permittivity and the bonds.", "properties": {}}, "caveats": ["The barriers rest on the dipoles of the film's faces, which the potential and the assumed amount of hydrogen set, and the standard errors leave that out. The potential feels no long-range field, and nothing keeps a film unpolarised. So a stack's barriers are for the film's middle, between faces whose own can differ by 2 eV. An insulator that is grown on a sheet may meet it quite differently, and its screening of the sheet's gap isn't included.", "A stack has a gap if r²SCAN gives it over 0.3 eV at its one k-point. The others are averaged in, and the mean is unsound if they are the majority.", "By our own rule, a cell is partly crystallised if its cations' strongest Bragg peak is over half a perfect crystal's. Glassy ones have 0.15 to 0.4 of it, and some lie between.", "The hybrid's gaps of these glasses can miss those of real films by about 2 eV either way. Silica's is 9.9 eV against a measured 8.9 (Afanas'ev and Stesmans, 2000).", "The quick quench leaves defects in some films, such as molecules of water, or silicon with under four anions."], "this_stack": {"electron_barrier_ev": 3.018, "hole_barrier_ev": 1.565, "r2scan_gap_at_one_k_point_ev": 1.332}, "mean_of_all_stacks": {"electron_barrier_ev": 2.956, "hole_barrier_ev": 1.628, "percent_with_a_gap": 100.0}, "partly_crystallised": false, "strongest_bragg_peak_of_the_cations": 0.176, "closest_pair_across_without_hydrogen": {"atoms": "Te–O", "angstrom": 2.88}, "hydrogens_on_no_anion": 0, "oxygens_with_two_or_more_hydrogens": 0, "quench_ps": 15.3, "structure_from_learned_potential": {"lattice_angstrom": [[12.271, 0.0, 0.0], [-6.135, 10.627, 0.0], [0.0, 0.0, 25.144]], "sites_fractional": [["Mo", 0.1329, 0.6808, 0.0715], ["Te", 0.8008, 0.3449, 0.9983], ["Te", 0.7998, 0.3452, 0.1425], ["Mo", 0.2986, 0.0115, 0.0697], ["Te", 0.9653, 0.6771, 0.9993], ["Te", 0.9652, 0.6797, 0.142], ["Mo", 0.1313, 0.1774, 0.0693], ["Te", 0.8003, 0.847, 0.9981], ["Te", 0.8005, 0.847, 0.1404], ["Mo", 0.3008, 0.5146, 0.0702], ["Te", 0.9671, 0.1804, 0.9983], ["Te", 0.9666, 0.1784, 0.1419], ["Mo", 0.4642, 0.844, 0.0707], ["Te", 0.1321, 0.513, 0.0011], ["Te", 0.133, 0.5127, 0.1426], ["Mo", 0.4641, 0.3451, 0.0688], ["Te", 0.1322, 0.0117, 0.998], ["Te", 0.1322, 0.0117, 0.1411], ["Mo", 0.632, 0.6812, 0.069], ["Te", 0.2972, 0.3457, 0.9979], ["Te", 0.2967, 0.3449, 0.1395], ["Mo", 0.8011, 0.014, 0.0698], ["Te", 0.4651, 0.6792, 0.9975], ["Te", 0.4668, 0.6796, 0.142], ["Mo", 0.6346, 0.1806, 0.0702], ["Te", 0.2983, 0.8442, 0.9986], ["Te", 0.2999, 0.847, 0.1424], ["Mo", 0.801, 0.5107, 0.0705], ["Te", 0.467, 0.179, 0.9989], ["Te", 0.4658, 0.1796, 0.141], ["Mo", 0.9671, 0.8458, 0.0693], ["Te", 0.6342, 0.5127, 0.9985], ["Te", 0.6319, 0.5132, 0.1381], ["Mo", 0.9654, 0.3448, 0.0711], ["Te", 0.6305, 0.0102, 0.0002], ["Te", 0.6339, 0.0132, 0.1408], ["O", 0.0669, 0.764, 0.5721], ["Hf", 0.9249, 0.0135, 0.3646], ["Hf", 0.5567, 0.5145, 0.8031], ["O", 0.7415, 0.9155, 0.3612], ["Ca", 0.654, 0.8683, 0.585], ["Ca", 0.3753, 0.9045, 0.8227], ["O", 0.8336, 0.8318, 0.6056], ["O", 0.3698, 0.9811, 0.7422], ["O", 0.9312, 0.1892, 0.3857], ["Ca", 0.795, 0.7539, 0.503], ["Ca", 0.9396, 0.7234, 0.2881], ["Hf", 0.9591, 0.0136, 0.627], ["Hf", 0.1416, 0.2757, 0.7049], ["O", 0.5749, 0.9091, 0.836], ["Ca", 0.9005, 0.0892, 0.5091], ["Ca", 0.6357, 0.4604, 0.26], ["O", 0.8079, 0.9738, 0.6896], ["O", 0.0386, 0.6101, 0.3156], ["Ca", 0.8946, 0.7041, 0.8166], ["O", 0.044, 0.0806, 0.7014], ["Ca", 0.7069, 0.3183, 0.5097], ["O", 0.9165, 0.4628, 0.4757], ["Ca", 0.3557, 0.9806, 0.3455], ["Ca", 0.4456, 0.6976, 0.8341], ["O", 0.7341, 0.6817, 0.2691], ["O", 0.4541, 0.3932, 0.8695], ["Ca", 0.165, 0.216, 0.4374], ["Hf", 0.4784, 0.1103, 0.5954], ["O", 0.0645, 0.3117, 0.4827], ["Hf", 0.9234, 0.3187, 0.4352], ["O", 0.6265, 0.6745, 0.8391], ["O", 0.8317, 0.0626, 0.5941], ["O", 0.4775, 0.8303, 0.427], ["O", 0.3196, 0.9323, 0.6033], ["O", 0.7245, 0.5465, 0.6441], ["O", 0.5682, 0.6567, 0.5467], ["O", 0.5654, 0.0456, 0.3747], ["Hf", 0.0873, 0.3271, 0.3304], ["O", 0.4216, 0.7544, 0.5378], ["O", 0.5865, 0.0224, 0.6237], ["O", 0.548, 0.5561, 0.7259], ["Ca", 0.3948, 0.491, 0.308], ["Ca", 0.705, 0.7206, 0.6801], ["Hf", 0.5221, 0.1599, 0.7432], ["O", 0.1856, 0.8189, 0.3952], ["O", 0.6289, 0.3073, 0.5931], ["O", 0.818, 0.5687, 0.3563], ["O", 0.7175, 0.5008, 0.8051], ["Hf", 0.6992, 0.0855, 0.8081], ["O", 0.9169, 0.8966, 0.8388], ["Hf", 0.1742, 0.9654, 0.5704], ["O", 0.8207, 0.2793, 0.8007], ["Ca", 0.4927, 0.2299, 0.8664], ["Ca", 0.2709, 0.2751, 0.8101], ["Ca", 0.3863, 0.1633, 0.4766], ["Ca", 0.9884, 0.2175, 0.8548], ["O", 0.5592, 0.4642, 0.3498], ["Hf", 0.956, 0.6108, 0.5248], ["O", 0.0976, 0.2818, 0.7805], ["O", 0.2497, 0.3363, 0.365], ["O", 0.2686, 0.697, 0.8464], ["Hf", 0.5311, 0.7323, 0.4753], ["O", 0.6295, 0.6585, 0.4431], ["Ca", 0.3079, 0.8338, 0.4665], ["Hf", 0.7832, 0.4154, 0.6464], ["O", 0.8492, 0.2833, 0.6543], ["Hf", 0.0976, 0.9106, 0.4229], ["O", 0.6958, 0.8981, 0.4968], ["O", 0.9354, 0.3212, 0.2887], ["Ca", 0.2422, 0.2808, 0.5698], ["Hf", 0.1028, 0.9817, 0.8594], ["O", 0.2117, 0.9534, 0.4907], ["Ca", 0.237, 0.7307, 0.5798], ["O", 0.9089, 0.5249, 0.7037], ["Hf", 0.753, 0.0999, 0.6618], ["Ca", 0.4291, 0.8678, 0.6842], ["O", 0.0878, 0.9388, 0.6423], ["Hf", 0.3921, 0.5879, 0.7114], ["O", 0.3053, 0.0364, 0.873], ["Ca", 0.7385, 0.8846, 0.8667], ["O", 0.384, 0.8317, 0.3125], ["O", 0.6418, 0.0757, 0.7296], ["O", 0.5173, 0.1027, 0.5163], ["Hf", 0.8258, 0.4335, 0.7725], ["O", 0.2459, 0.0822, 0.3959], ["O", 0.1, 0.4625, 0.398], ["Ca", 0.1526, 0.507, 0.792], ["O", 0.7865, 0.103, 0.8872], ["Ca", 0.458, 0.4518, 0.4313], ["Ca", 0.0023, 0.6125, 0.4043], ["O", 0.2007, 0.4637, 0.7036], ["Ca", 0.6914, 0.6954, 0.358], ["O", 0.412, 0.3401, 0.2601], ["Ca", 0.063, 0.4248, 0.6253], ["O", 0.0876, 0.4279, 0.8768], ["Hf", 0.5432, 0.866, 0.3451], ["O", 0.1247, 0.0176, 0.7834], ["O", 0.9767, 0.5617, 0.8109], ["Ca", 0.4943, 0.3694, 0.683], ["O", 0.293, 0.2695, 0.7124], ["O", 0.9705, 0.7439, 0.4636], ["O", 0.6751, 0.3226, 0.3057], ["O", 0.6429, 0.9767, 0.2779], ["O", 0.7801, 0.5684, 0.5278], ["O", 0.5283, 0.7149, 0.6517], ["O", 0.4472, 0.1624, 0.6705], ["O", 0.2081, 0.4704, 0.2883], ["Ca", 0.2478, 0.1734, 0.3134], ["O", 0.0643, 0.0549, 0.5568], ["O", 0.3051, 0.6572, 0.642], ["O", 0.2654, 0.0183, 0.276], ["O", 0.7935, 0.1952, 0.4829], ["O", 0.9356, 0.5052, 0.5922], ["O", 0.8417, 0.525, 0.2408], ["O", 0.0791, 0.2456, 0.6285], ["O", 0.3721, 0.5038, 0.7919], ["O", 0.9721, 0.8758, 0.3546], ["O", 0.0485, 0.144, 0.3112], ["O", 0.5546, 0.1215, 0.8214], ["O", 0.6749, 0.3294, 0.7145], ["Ca", 0.0921, 0.6377, 0.8844], ["O", 0.8341, 0.0363, 0.797], ["Hf", 0.4045, 0.6072, 0.5896], ["O", 0.4671, 0.2756, 0.7815], ["O", 0.991, 0.0146, 0.4389], ["O", 0.4057, 0.7289, 0.7486], ["Ca", 0.6149, 0.029, 0.4605], ["Hf", 0.8841, 0.4495, 0.2988], ["Ca", 0.2345, 0.0529, 0.7057], ["Ca", 0.6, 0.4928, 0.5711], ["Hf", 0.6721, 0.4011, 0.3763], ["O", 0.3278, 0.3073, 0.4885], ["Ca", 0.9438, 0.7247, 0.6503], ["Ca", 0.2319, 0.6421, 0.3288], ["O", 0.064, 0.8047, 0.8759], ["O", 0.362, 0.5662, 0.4552], ["O", 0.8778, 0.7929, 0.7342], ["Ca", 0.7356, 0.164, 0.3248], ["O", 0.1303, 0.1515, 0.8785], ["O", 0.3328, 0.1428, 0.5715], ["O", 0.826, 0.3584, 0.3803], ["O", 0.4115, 0.4535, 0.6169], ["Hf", 0.9307, 0.9664, 0.7585], ["O", 0.224, 0.4878, 0.558], ["O", 0.1538, 0.6436, 0.4939], ["O", 0.5822, 0.3382, 0.4457], ["Hf", 0.1908, 0.5018, 0.4802], ["O", 0.5046, 0.6879, 0.3378], ["H", 0.2882, 0.0013, 0.2418], ["H", 0.3783, 0.312, 0.2251], ["H", 0.713, 0.7345, 0.2485], ["H", 0.584, 0.9681, 0.2506], ["H", 0.1622, 0.4485, 0.8968], ["H", 0.4429, 0.4322, 0.9005], ["H", 0.3006, 0.0007, 0.9078], ["H", 0.7518, 0.1273, 0.9159]]}, "structure_after_r2scan": {"lattice_angstrom": [[12.271, 0.0, 0.0], [-6.135, 10.627, 0.0], [0.0, 0.0, 25.144]], "sites_fractional": [["Mo", 0.0997, 0.7022, 0.0728], ["Te", 0.7701, 0.3554, 0.9977], ["Te", 0.7667, 0.3521, 0.1472], ["Mo", 0.2808, 0.0192, 0.071], ["Te", 0.9326, 0.6845, 0.9973], ["Te", 0.9338, 0.6894, 0.1471], ["Mo", 0.1012, 0.1998, 0.0715], ["Te", 0.7672, 0.8552, 0.9976], ["Te", 0.7697, 0.8563, 0.1454], ["Mo", 0.2833, 0.5218, 0.0726], ["Te", 0.9374, 0.1902, 0.9981], ["Te", 0.935, 0.1865, 0.1471], ["Mo", 0.4204, 0.8387, 0.0721], ["Te", 0.101, 0.5215, 0.0088], ["Te", 0.1013, 0.5215, 0.1396], ["Mo", 0.4191, 0.3399, 0.0716], ["Te", 0.1009, 0.0195, 0.0048], ["Te", 0.1007, 0.0188, 0.1372], ["Mo", 0.6008, 0.7028, 0.0719], ["Te", 0.2668, 0.3544, 0.9971], ["Te", 0.2649, 0.353, 0.1459], ["Mo", 0.7824, 0.0227, 0.0714], ["Te", 0.4341, 0.6865, 0.9972], ["Te", 0.4353, 0.688, 0.1473], ["Mo", 0.6023, 0.2015, 0.0712], ["Te", 0.2671, 0.8513, 0.9978], ["Te", 0.2682, 0.8543, 0.1463], ["Mo", 0.7832, 0.5205, 0.0732], ["Te", 0.4354, 0.1888, 0.9981], ["Te", 0.4347, 0.1858, 0.145], ["Mo", 0.9208, 0.8399, 0.0704], ["Te", 0.6022, 0.5214, 0.0066], ["Te", 0.6002, 0.5209, 0.1363], ["Mo", 0.9206, 0.3397, 0.0731], ["Te", 0.5997, 0.02, 0.0063], ["Te", 0.6014, 0.0214, 0.1374], ["O", 0.0759, 0.7622, 0.571], ["Hf", 0.937, 0.0153, 0.3638], ["Hf", 0.5567, 0.5094, 0.8024], ["O", 0.7537, 0.918, 0.3595], ["Ca", 0.661, 0.8664, 0.5845], ["Ca", 0.3773, 0.9012, 0.8214], ["O", 0.8416, 0.8277, 0.6059], ["O", 0.3743, 0.9771, 0.741], ["O", 0.9396, 0.1898, 0.3832], ["Ca", 0.8036, 0.7521, 0.5034], ["Ca", 0.9554, 0.7278, 0.2897], ["Hf", 0.9676, 0.0089, 0.6267], ["Hf", 0.144, 0.2706, 0.705], ["O", 0.5751, 0.9033, 0.834], ["Ca", 0.9112, 0.0887, 0.5093], ["Ca", 0.6478, 0.4652, 0.2596], ["O", 0.816, 0.9716, 0.6905], ["O", 0.0518, 0.6121, 0.3141], ["Ca", 0.895, 0.699, 0.8168], ["O", 0.0518, 0.0762, 0.701], ["Ca", 0.7169, 0.3169, 0.5092], ["O", 0.9265, 0.4611, 0.4751], ["Ca", 0.365, 0.979, 0.3449], ["Ca", 0.4454, 0.6929, 0.8325], ["O", 0.7518, 0.687, 0.2677], ["O", 0.4566, 0.3885, 0.8697], ["Ca", 0.178, 0.2165, 0.4369], ["Hf", 0.4865, 0.1075, 0.5944], ["O", 0.0748, 0.31, 0.4809], ["Hf", 0.9341, 0.3184, 0.4343], ["O", 0.626, 0.6688, 0.8391], ["O", 0.8396, 0.0584, 0.5942], ["O", 0.4874, 0.8291, 0.4256], ["O", 0.3283, 0.9275, 0.6015], ["O", 0.7311, 0.543, 0.6444], ["O", 0.5782, 0.6548, 0.5458], ["O", 0.5779, 0.0453, 0.3735], ["Hf", 0.0997, 0.3289, 0.3298], ["O", 0.4308, 0.7528, 0.5369], ["O", 0.5946, 0.02, 0.6232], ["O", 0.5496, 0.5522, 0.7255], ["Ca", 0.4068, 0.4923, 0.3094], ["Ca", 0.7099, 0.7133, 0.6797], ["Hf", 0.5271, 0.1564, 0.742], ["O", 0.1965, 0.8197, 0.3946], ["O", 0.6371, 0.3043, 0.593], ["O", 0.8312, 0.5706, 0.3549], ["O", 0.7185, 0.4967, 0.804], ["Hf", 0.7008, 0.0804, 0.8071], ["O", 0.9183, 0.8915, 0.8379], ["Hf", 0.1835, 0.9624, 0.57], ["O", 0.8257, 0.2754, 0.8023], ["Ca", 0.4944, 0.2251, 0.8646], ["Ca", 0.271, 0.2703, 0.811], ["Ca", 0.3961, 0.1619, 0.4761], ["Ca", 0.9847, 0.2152, 0.8547], ["O", 0.5725, 0.4661, 0.3488], ["Hf", 0.9644, 0.6093, 0.5239], ["O", 0.0982, 0.2753, 0.7809], ["O", 0.2615, 0.338, 0.3649], ["O", 0.2698, 0.6947, 0.8462], ["Hf", 0.5409, 0.7314, 0.4745], ["O", 0.6405, 0.6587, 0.4424], ["Ca", 0.3186, 0.8341, 0.4669], ["Hf", 0.7906, 0.4125, 0.6465], ["O", 0.8555, 0.2797, 0.6535], ["Hf", 0.107, 0.9102, 0.4225], ["O", 0.7051, 0.8968, 0.4961], ["O", 0.9478, 0.3233, 0.2871], ["Ca", 0.2514, 0.278, 0.5699], ["Hf", 0.1026, 0.9791, 0.8604], ["O", 0.2203, 0.9528, 0.4899], ["Ca", 0.2429, 0.7234, 0.5794], ["O", 0.9162, 0.5181, 0.705], ["Hf", 0.7612, 0.0967, 0.661], ["Ca", 0.4357, 0.8661, 0.6831], ["O", 0.0967, 0.9356, 0.6419], ["Hf", 0.3934, 0.5841, 0.7097], ["O", 0.3057, 0.0333, 0.8727], ["Ca", 0.7386, 0.8785, 0.8637], ["O", 0.397, 0.8334, 0.3105], ["O", 0.6475, 0.0733, 0.7287], ["O", 0.5269, 0.1007, 0.5154], ["Hf", 0.8285, 0.429, 0.7731], ["O", 0.2569, 0.0828, 0.3953], ["O", 0.1111, 0.4623, 0.3965], ["Ca", 0.1544, 0.5014, 0.7917], ["O", 0.7806, 0.0903, 0.8885], ["Ca", 0.4716, 0.4517, 0.4312], ["Ca", 0.0165, 0.6132, 0.4039], ["O", 0.2012, 0.4583, 0.7043], ["Ca", 0.7067, 0.6979, 0.358], ["O", 0.4238, 0.3454, 0.2585], ["Ca", 0.0702, 0.4222, 0.6252], ["O", 0.0891, 0.4261, 0.8786], ["Hf", 0.5554, 0.8668, 0.344], ["O", 0.1299, 0.0185, 0.7848], ["O", 0.9765, 0.5589, 0.8128], ["Ca", 0.5001, 0.3665, 0.6824], ["O", 0.298, 0.2698, 0.712], ["O", 0.9802, 0.7434, 0.4628], ["O", 0.6878, 0.3254, 0.304], ["O", 0.6544, 0.9787, 0.2756], ["O", 0.7882, 0.5653, 0.5267], ["O", 0.5349, 0.713, 0.6509], ["O", 0.4532, 0.159, 0.6697], ["O", 0.2209, 0.4709, 0.2871], ["Ca", 0.261, 0.1756, 0.3134], ["O", 0.072, 0.0512, 0.5566], ["O", 0.3111, 0.6495, 0.6422], ["O", 0.2713, 0.0161, 0.276], ["O", 0.8047, 0.1946, 0.4818], ["O", 0.9435, 0.5054, 0.5925], ["O", 0.8542, 0.5262, 0.2386], ["O", 0.0859, 0.2431, 0.6282], ["O", 0.3726, 0.4985, 0.7918], ["O", 0.9822, 0.876, 0.3539], ["O", 0.0627, 0.1461, 0.311], ["O", 0.557, 0.1172, 0.8208], ["O", 0.6804, 0.3257, 0.7145], ["Ca", 0.0936, 0.6345, 0.8847], ["O", 0.8367, 0.033, 0.797], ["Hf", 0.4146, 0.6049, 0.5885], ["O", 0.4692, 0.2707, 0.7804], ["O", 0.0028, 0.0162, 0.4379], ["O", 0.4061, 0.7239, 0.7476], ["Ca", 0.6258, 0.0282, 0.46], ["Hf", 0.8969, 0.4513, 0.2979], ["Ca", 0.2407, 0.0514, 0.7064], ["Ca", 0.6085, 0.4891, 0.5704], ["Hf", 0.6853, 0.4025, 0.3751], ["O", 0.3405, 0.3079, 0.4885], ["Ca", 0.9519, 0.7211, 0.6492], ["Ca", 0.2444, 0.6442, 0.3268], ["O", 0.064, 0.8031, 0.881], ["O", 0.3723, 0.5639, 0.455], ["O", 0.8836, 0.7905, 0.734], ["Ca", 0.7494, 0.1642, 0.324], ["O", 0.1255, 0.146, 0.8808], ["O", 0.3418, 0.1403, 0.5707], ["O", 0.84, 0.3618, 0.3785], ["O", 0.4199, 0.451, 0.6157], ["Hf", 0.9343, 0.9635, 0.7579], ["O", 0.2324, 0.4889, 0.5571], ["O", 0.1632, 0.6426, 0.4922], ["O", 0.5939, 0.3364, 0.4438], ["Hf", 0.2011, 0.5008, 0.4792], ["O", 0.5191, 0.6895, 0.3369], ["H", 0.2934, 0.9984, 0.2418], ["H", 0.3848, 0.3201, 0.2241], ["H", 0.7295, 0.7449, 0.2521], ["H", 0.592, 0.9693, 0.25], ["H", 0.1628, 0.4454, 0.8993], ["H", 0.4522, 0.4329, 0.9005], ["H", 0.2955, 0.9891, 0.9059], ["H", 0.7289, 0.0961, 0.9158]]}, "definitions": "The barrier for holes is the channel's valence edge less the insulator's, and that for electrons is the insulator's conduction edge less the channel's. By our own rule, the glass's valence edge passes over one filled level for every 20 anions, which in oxides usually puts it 0.2 to 0.7 eV under the highest, and with nitrogen can put it further. Its conduction edge passes over up to as many empty levels that are spread over fewer than ten atoms.", "run_times": ["r²SCAN and HSE06 on the channel in our DFT code, 2 runs (3 to 12 atoms): 17 to 235 s each on 16 vCPUs (AMD EPYC, Intel Xeon).", "melt, quench and vibrations of the glass with PET-MAD, 6 runs (108 atoms): 1,564 to 2,542 s each on 4 vCPUs (AMD EPYC).", "r²SCAN relaxation of the glass in our DFT code, 6 runs (108 atoms): 190 to 633 s each on 16 vCPUs (AMD EPYC, Intel Xeon).", "levels of the glass in our DFT code, once with HSE06 and twice with dielectric-dependent PBE0, 6 runs (108 atoms): 453 to 905 s each on 16 vCPUs (AMD EPYC, Intel Xeon).", "melt and quench of the film with PET-MAD, 16 runs (156 atoms): 2,237 to 2,769 s each on 4 vCPUs (AMD EPYC).", "relaxation of the sheet on the film with PET-MAD and D3, 16 runs (192 atoms): 594 to 1,136 s each on 4 vCPUs (AMD EPYC).", "r²SCAN+rVV10 relaxation of the stack in our DFT code, 16 runs (192 atoms): 153 to 518 s each on 16 vCPUs (AMD EPYC, Intel Xeon)."]}